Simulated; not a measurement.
{"formula": "Li2Pt3B", "space_group": "P4_332", "property": "optical response and colour of a metal", "method": {"name": "r²SCAN", "program": "dft", "known_error": "In our tests on 21 metals, its reflectance near 633 nm missed the measured one by 4 percentage points in the median, but by 19 to 28 in copper, TiN and AuAl₂, and in an earlier test by 38 in VN."}, "notes": ["The spectrum is that of independent particles, without local fields or spin–orbit coupling. The free electrons' damping isn't calculated, but taken as 0.1 eV. The transitions between bands are smeared by 0.1 eV, and their lifetimes, which would smooth peaks and dips, are left out.", "A reflectance is a flat surface's at normal incidence, and the colour is that of its mirror reflection in daylight. They and ε are means over polarisations. The film is free-standing and has that mean ε, and the sunlight is AM1.5G. The sphere is far smaller than the wavelength, and a value for a range is a mean over photon energy.", "The lowest plasmon is taken as the first energy at which ε₁ rises through zero with an ε₂ under 2, or under 5 if that zero is sharp."], "values": {"unscreened_plasma_energy_of_free_electrons_eV": 3.1, "lowest_plasmon_eV": null, "interband_onset_eV": null, "reflectance_percent": {"450 nm": 56, "550 nm": 59, "633 nm": 59, "650 nm": 60}, "permittivity_at_633_nm": {"ε1": -5.9, "ε2": 18}, "interband_ε2": {"0.5 eV": 103, "0.75 eV": 59, "1 eV": 46, "1.25 eV": 31, "1.5 eV": 29, "2 eV": 18, "3 eV": 10, "5 eV": 4.7}, "plasmonic_quality_−ε1/ε2_at_633_nm": 0.32, "colour_CIELAB": {"L*": 81, "a*": -2, "b*": 3, "C*": 3}, "sunlight_absorbed_by_an_opaque_piece_percent": 37, "daylight_through_a_10_nm_film_percent": 25, "absorption_of_a_small_sphere_in_water_um2_per_um3": {"400 to 700 nm": 19, "700 to 1350 nm": 4.6}, "mean_interband_ε2_from_800_to_2500_nm": 49}, "structure": {"cell": {"a": 6.788}, "sites": [["Li", "8c", 0.4466, 0.4466, 0.4466], ["Pt", "12d", 0.125, 0.688, 0.562], ["B", "4a", 0.125, 0.125, 0.125]], "relaxed_in": "r²SCAN", "starting_structure": "a measured one from the Crystallography Open Database"}, "ground_state": {"method": "r²SCAN", "program": "dft", "energy_above_hull_meV_per_atom": 0, "magnetic_order": "none"}, "notes_on_the_results": {"notes": ["The mean ε₁ first rises through zero at 4.68 eV, but with an ε₂ of 5.1 that is too damped to count as a plasmon. The mean ε has no plasmon up to 24 eV.", "The mean ε₂ of the transitions between bands is already over 1 at 0.3 eV, the lowest energy that is looked at, so no onset is given.", "The absorption of a small sphere of it in water has no strong, clear peak between 0.5 and 5 eV, but rises to 78 μm² per μm³ by 5 eV. The sphere's plasmon needs ε₁ near −3.5 and a small ε₂."]}, "run_times": {"this_property": ["r²SCAN single point with independent-particle optics (24 atoms, 256 k-points, 286 bands, k·p interpolation between the k-points): 3.1 min on 4 vCPUs (AMD EPYC)."]}}